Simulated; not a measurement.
{"formula": "C6H6CuN5", "space_group": "Pmmn", "property": "Seebeck coefficient against doping and temperature", "of": {"carriers": "electrons"}, "method": {"name": "Boltzmann equation at a constant relaxation time, on r²SCAN's bands with spin–orbit coupling and without rVV10", "program": "The DFT code and BoltzTraP2 26.3.1", "known_error": "In our only tests with gaps over 1 eV in r²SCAN, on three oxides and TiCoSb, whose gaps reach 2.2 eV, it fell short of all 14 measured coefficients, typically by a third. Our checks add no k-points between the lines that a note describes, so a value can occasionally be off by several times what they show, above all where many bands cross near an edge, as in a supercell."}, "notes": ["Each mass is that of one parabolic band with as many electrons and the same conductivity or Seebeck coefficient.", "The values without an axis are for grains of all orientations side by side.", "While one sign of carrier conducts, the coefficient depends on how the relaxation time changes with energy, and not on its length. The second set of values has scattering in proportion to the density of states, which in doped crystals missed measurements by more, nearly always falling short, and sometimes had the wrong sign.", "Doping only moves the Fermi level in the static crystal's bands, which is crude at 10²¹ per cm³. Phonon drag and polarons are left out, and whether the crystal can be so doped or so heated isn't calculated.", "The remaining notes are on the crystal's structure and ground state.", "The gap in r²SCAN+rVV10 is typically 20 to 30% too narrow, by our tests."], "caution": "Some of these results are doubtful; see the notes after them.", "values": {"net_doping_per_cm3": [1e+18, 1e+19, 1e+20, 1e+21], "seebeck_coefficient_microvolt_per_K": {"300 K": [-656, -458, -264, -96], "600 K": [-743, -544, -347, -161], "900 K": [-787, -589, -391, -198]}, "seebeck_coefficient_with_scattering_by_density_of_states_microvolt_per_K": {"300 K": [-606, -408, -217, -66], "600 K": [-692, -493, -297, -114], "900 K": [-740, -541, -344, -153]}, "seebeck_coefficient_by_axis_microvolt_per_K": {"a": {"300 K": [-655, -457, -263, -92], "600 K": [-735, -537, -339, -150], "900 K": [-775, -577, -379, -184]}, "b": {"300 K": [-660, -462, -268, -96], "600 K": [-738, -539, -342, -150], "900 K": [-775, -577, -378, -183]}, "c": {"300 K": [null, null, null, null], "600 K": [null, null, null, -273], "900 K": [-881, -683, -485, -289]}}, "conductivity_over_relaxation_time_1e18_per_ohm_m_s": {"300 K": [0.01, 0.1, 1.0, 9.4], "600 K": [0.0091, 0.091, 0.91, 8.5], "900 K": [0.008, 0.08, 0.79, 7.4]}, "conductivity_over_relaxation_time_by_axis_1e18_per_ohm_m_s": {"a": {"300 K": [0.011, 0.11, 1.1, 11], "600 K": [0.01, 0.1, 0.99, 9.1], "900 K": [0.0083, 0.083, 0.83, 7.5]}, "b": {"300 K": [0.017, 0.17, 1.7, 16], "600 K": [0.015, 0.15, 1.5, 14], "900 K": [0.013, 0.13, 1.3, 12]}, "c": {"300 K": [null, null, null, null], "600 K": [null, null, null, 2.3], "900 K": [0.0028, 0.028, 0.28, 3.1]}}, "fermi_level_above_the_conduction_band_bottom_eV": {"300 K": [-0.13, -0.07, -0.01, 0.09], "600 K": [-0.32, -0.2, -0.08, 0.07], "900 K": [-0.54, -0.36, -0.18, 0.02]}, "conductivity_mass_in_electron_masses": {"300 K": [2.8, 2.8, 2.8, 3.0], "600 K": [3.1, 3.1, 3.1, 3.3], "900 K": [3.5, 3.5, 3.6, 3.8]}, "seebeck_mass_in_electron_masses": {"300 K": [3.5, 3.5, 3.5, 3.4], "600 K": [3.4, 3.4, 3.4, 3.4], "900 K": [3.2, 3.2, 3.2, 3.1]}, "highest_power_factor_over_relaxation_time_1e10_W_per_m_K2_s": {"300 K": 9.7, "600 K": 22, "900 K": 29}, "doping_at_that_power_factor_per_cm3": {"300 K": 5e+20, "600 K": 1e+21, "900 K": 1e+21}, "seebeck_coefficient_at_that_power_factor_microvolt_per_K": {"300 K": -146, "600 K": -161, "900 K": -198}, "gap_of_these_bands_eV": 3.47}, "structure": {"origin_choice": 2, "cell": {"a": 7.444, "b": 10.168, "c": 5.455}, "sites": [["Cu", "2a", 0.25, 0.25, 0.1265], ["C", "4e", 0.25, 0.0363, 0.526], ["C", "4e", 0.25, 0.5452, 0.7416], ["C", "4f", 0.5994, 0.25, 0.8174], ["N", "2b", 0.25, 0.75, 0.3016], ["N", "4e", 0.25, 0.1029, 0.3545], ["N", "4f", 0.041, 0.25, 0.913], ["H", "4e", 0.25, 0.0177, 0.9043], ["H", "8g", 0.1303, 0.6073, 0.7431]], "relaxed_in": "r²SCAN+rVV10", "starting_structure": "a measured one from the Crystallography Open Database"}, "ground_state": {"method": "r²SCAN+rVV10", "program": "dft", "energy_above_hull_meV_per_atom": 281, "magnetic_order": "none"}, "notes_on_the_results": {"notes": ["The bands have a gap of 3.47 eV, against a gap of 3.48 eV without spin–orbit coupling.", "Within 0.3 eV of their bottom, the conduction bands have minima at Γ (one valley), at the zone-boundary point k = (0, 0, 0.5) (one valley, 0.18 eV higher), at the zone-boundary point k = (0.5, 0, 0.5) (one valley, 0.19 eV higher), at a point near k = (0.23, 0, 0.5) (one valley, 0.23 eV higher) and further off at other points. Here k is in the reciprocal axes of the conventional cell. Valleys with a barrier of under 15 meV between them count as one. Where two bands cross, the interpolation can make the crossing look like a valley.", "The sums count the calculated bands' states within 1.2 eV of the band edges, with BoltzTraP2's limit on the Fermi function's argument (fd._FD_XMAX) set to 60. For the second set, our script finds the mean squared velocity at each energy in bins of 0.005 meV, on up to eight randomly shifted k-meshes.", "BoltzTraP2 interpolated the bands from 402 k-points that symmetry leaves distinct, and misses further points near the edges by about 1 meV. The crystal's lattice planes lie up to 10.2 Å apart, so each k-point near a band edge was put on a line of 12 across the zone, at right angles to those planes. As a check, the sums were repeated with lines of half as many, and with a Fourier series that is smoother from one line to the next, each time with other random shifts. That changes the given tables of Seebeck coefficients and conductivities by 5% or less, with a coefficient's size taken as at least 86 μV/K and at most 500. Any that it changes by over 5%, or doesn't give, is null, as is an axis's coefficient wherever its conductivity is. So is any mass or power factor that rests on one, or itself changes by over 10%, or whose best doping isn't settled.", "The highest power factor is sought among the dopings of 10¹⁷ to 10²¹ per cm³ that give the coefficient the carriers' own sign, and leave the Fermi level within 0.5 eV of the gap. At 600 and 900 K it is still rising at one of those limits.", "The remaining notes are on the crystal's structure and ground state.", "Its volume ends 6% smaller than in the measured structure from which it began. The calculation leaves out thermal and zero-point expansion."]}, "run_times": {"this_property": ["r²SCAN single point (36 atoms, 24 k-points): 16 s on 4 vCPUs (AMD EPYC).", "r²SCAN single point (36 atoms, 96 k-points): 11 s on 16 vCPUs (AMD EPYC).", "r²SCAN single point with band energies (36 atoms, 24 k-points, bands at 57 k-points): 11 s on 16 vCPUs (AMD EPYC).", "r²SCAN single point with band energies (36 atoms, 24 k-points, bands at 4 k-points): 13 s on 4 vCPUs (AMD EPYC).", "r²SCAN+SOC single point with band energies, 3 runs (36 atoms, 24 k-points): from 25 s (bands at 26 k-points) to 44 s (bands at 107 k-points) on 16 vCPUs (AMD EPYC), summing to 99 s.", "r²SCAN+SOC single point with band energies, 2 runs (36 atoms, 24 k-points): 58 s (bands at 139 k-points) and 1.8 min (bands at 138 k-points) on 16 vCPUs (Intel Xeon).", "BoltzTraP2, band interpolation and Boltzmann transport, 3 runs (36 atoms, 20 bands): from 19 s to 20 s (both of those: 402 irreducible k-points) on 4 vCPUs (AMD EPYC), summing to 59 s.", "BoltzTraP2, band interpolation and search for valleys (36 atoms, 20 bands, 131 irreducible k-points): 2 s on 4 vCPUs (Intel Xeon).", "Together these used 83 vCPU-minutes."]}}